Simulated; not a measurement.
{"formula": "BaCu4Ge2", "space_group": "Cmmm", "property": "plasma frequency and Fermi velocity", "method": {"name": "r²SCAN", "program": "The DFT code and BoltzTraP2 26.3.1", "known_error": "In our tests on 28 metals, its plasma frequencies missed the measured ones by 13% in the median and were mostly too high, most of all in the magnets Fe and FeSn, at 1.7 and 2.6 times the measured."}, "notes": ["BoltzTraP2 interpolated the bands from 302 irreducible k-points. The sums over the Fermi surface are at 300 K, without spin–orbit coupling. The plasma frequency is Drude's, unscreened. All electrons are taken to have one mean free path λ, which isn't calculated. Correlations that make electrons heavier are left out."], "structure": {"cell": {"a": 4.173, "b": 14.788, "c": 4.205}, "sites": [["Ba", "2a", 0, 0, 0], ["Cu", "4i", 0, 0.2982, 0], ["Cu", "4j", 0, 0.2021, 0.5], ["Ge", "4j", 0, 0.3783, 0.5]], "relaxed_in": "r²SCAN", "starting_structure": "a calculated one from the Alexandria database"}, "values": {"plasma_frequency_eV": 5.3, "rms_fermi_velocity_1e5_m_per_s": 7.07, "resistivity_times_mean_free_path_1e-16_ohm_m2": 13.0, "lowest_plasma_frequency_eV": 4.79, "highest_plasma_frequency_eV": 5.67, "resistivity_times_mean_free_path_along_best_axis_1e-16_ohm_m2": 11.1, "resistivity_times_mean_free_path_along_worst_axis_1e-16_ohm_m2": 17.0}, "ground_state": {"method": "r²SCAN", "program": "dft", "energy_above_hull_meV_per_atom": 72, "magnetic_order": "none"}, "notes_on_the_results": {"notes": ["The plasma frequency is 5.67 eV along a, 5.40 along c and 4.79 along b, with a root mean square of 5.30. On their own k-mesh, these sums have 0.40 states per eV and atom at the Fermi level.", "The resistivity times λ is 11.1 × 10⁻¹⁶ Ω m² along a, 12.3 along c and 17.0 along b, with a harmonic mean of 13.0."]}, "run_times": {"this_property": ["r²SCAN single point with band energies (7 atoms, 336 k-points, bands at 116 k-points): 23 s on 4 vCPUs (AMD EPYC).", "r²SCAN single point with band energies, 2 runs (7 atoms, 336 k-points): 10 s (bands at 302 k-points) and 15 s (bands at 320 k-points) on 16 vCPUs (AMD EPYC).", "BoltzTraP2, band interpolation and Boltzmann transport, 2 runs (7 atoms, 5 bands): 12 s (116 irreducible k-points) and 12 s (302 irreducible k-points) on 4 vCPUs (AMD EPYC).", "Together these used 9.8 vCPU-minutes."]}}